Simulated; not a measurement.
{"title": "Infrared bands before and after a step. First ligand exchange, on hydroxylated monoclinic HfO₂(-111), with 2.3 terminal OH and 2.3 bridging OH per nm²: MoF₆ binds at O–H and loses F as HF", "sort": "first ligand exchange", "process": "Steps of this sort occur in a precursor's half-cycle of atomic layer deposition. These molecules and this surface are one of many combinations that were calculated for comparison, and need not be a working process.", "notation": "A star marks what is bound to the surface.", "surface": "hydroxylated monoclinic HfO₂(-111), with 2.3 terminal OH and 2.3 bridging OH per nm²", "molecules": ["MoF₆, molybdenum hexafluoride", "HF, hydrogen fluoride"], "series": [{"series": "on several surfaces: MoF₆ binds at X–H and loses F as HF", "what_changes": "the surface", "here": "hydroxylated monoclinic HfO₂(-111), with 2.3 terminal OH and 2.3 bridging OH per nm²"}, {"series": "on hydroxylated monoclinic HfO₂(-111), with 2.3 terminal OH and 2.3 bridging OH per nm²: MF₆ binds at O–H and loses F as HF", "what_changes": "the central atom M", "here": "Mo"}], "method": {"structures": "The slab was cut from the bulk crystal, with 3 trilayers, of which the lowest is held. Water was split on it, at places that were sought with the learned potential PET-MAD and ranked in r²SCAN+rVV10. Its back has the same ending, which is held too. The cell has r²SCAN+rVV10's own lattice constants. A terminal OH can lean over to bridge two Hf at almost no change of energy, so an adsorbate can move it. On the like face of ZrO₂ every OH is bridging. A learned potential (or in a few steps a rule) proposed the step's product, and r²SCAN+rVV10 in our DFT code relaxed it and the surface before the step. Lower forms may exist. The periodic cell is 11.87 by 12.09 Å at 114°, with about 10 Å of vacuum along z. For this record each method relaxed all but the 45 held atoms again, in that same cell, by our quasi-Newton optimiser on VASP's forces, to 0.015 eV/Å unless a doubt says otherwise.", "dft": "Plane-wave PAW DFT in VASP 6.6.1, with a cutoff of 520 eV, the Γ point alone, Gaussian smearing of 0.01 eV, a dipole correction, and no spin unless a note says so. A value is r²SCAN+rVV10's unless it names another method.", "vibrations": "Each method's force constants are from central differences of its forces, at ±0.03 Å, or ±0.015 Å for an H on C, N, O, F or another H. Only the atoms whose positions are listed move: the added and the reacting groups, some other groups whose bond to H the step stretches, shortens or turns, and some of the atoms that hold them. The others are held in place, and atoms that a translation of the slab relates share their constants.", "bands": "A band gathers nearby modes with one assignment, and gives their summed intensity and their mean wavenumber, weighted by the intensities of r²SCAN+rVV10's modes. Another method's modes, and those with every moving H replaced by D, are matched by overlap, and left out where that is poor. Modes under 300 cm⁻¹ aren't given, nor the slab's own, nor most that are dark because like groups move out of phase. A band's coupling is the kinetic energy that the held neighbours would have as free masses, as a share of its own. It's stated from 4%, where the band is less sure, and the band is left out from 8%, or from 30% for a ligand's own motion. Some that are given still lie among the slab's own phonons, and would mix with them.", "assignments": "Our code makes the assignments, by each bond's share of the potential energy and the bends' kinetic energies. Shares are rough for bends, and for bonds in a ring or a bridge, so a name with a share under half is unsure too. “On” lists a group's bonded neighbours, and a dash says nothing of a bond's order. Symmetric and antisymmetric compare a bridge's bonds to like atoms, and otherwise the like bonds of the atom that is named first. A skeletal bend changes the directions of the named atom's bonds to heavy atoms. Its share is scaled down above 1100 cm⁻¹, where such motion is mostly recoil. A group is called hydrogen-bonded if its H points towards a C, N, O or F within 2.2 Å, and weakly so within 2.6 Å. Those limits are 2.3 and 2.9 Å for a heavier chalcogen or halogen, and 1.8 and 2.05 Å for a hydride. A force constant is the Cartesian one between the bond's two atoms, along the bond, and not a valence one.", "intensities": "An intensity is the usual double-harmonic one, per mole of cells, for only the named directions of the field. The normal one is from the slope of the whole cell's dipole, so it includes the slab's screening, and is that for a field in the vacuum. That slope is found from the forces in fields of ±0.1 V/Å in PBEsol, and otherwise from the displacements. The in-plane one sums both directions, from PBEsol's Born charges by perturbation theory, with no dipole correction. These are rough on so few k-points, and what their sum misses zero by is taken off the slab's own heavy atoms.", "anharmonicity": "“With anharmonicity” is an estimate for stretches of H, which takes each bond as a Morse oscillator whose exponent is from DFT's forces at ±0.06 Å, with one exponent for all of a carbon's H. It's rough for hydrogen-bonded groups."}, "known_errors": ["Against 27 measured bands of groups on oxides and nitrides, mostly as powders or films, r²SCAN+rVV10's wavenumbers (with anharmonicity for stretches of H, and otherwise harmonic) are a median 1.5% off, or 27 cm⁻¹, with 11 too high. 25 are within 6%, and the worst is 9% off. Of 24 differences of 20 cm⁻¹ or more between like bands, 19 have the right sign, and their median error is 60%. 2 more measured bands couldn't be matched with a calculated one. 1 hadn't finished, and couldn't turn the verdict. That missed our marks, which were a median of 2.5%, nine in ten within 6%, four signs in five, and differences to 50%.", "Intensities weren't checked on surfaces. In 21 measured bands of 8 small gases, r²SCAN+rVV10's are a median 18% off, and lie between 0.7 and 1.6 times the measured ones, which are themselves unsure by 10 to 20%.", "On 10 structures, letting one more shell of atoms move moved the bands above 1200 cm⁻¹ by a median of under 0.1% (at most 0.9%), and moved or split the lower ones by a median 0.7% (at most 7.4%). The former's intensities of over 10 km/mol changed by a median of under 1% (at most 87%).", "On 10 structures, a cutoff of 800 eV with finer grids (or on a metal a finer k-mesh and semicore shells) moved the bands above 1200 cm⁻¹ by a median 0.4% (at most 0.9%), and moved or split the lower ones by a median 0.2% (at most 2.1%). The former's intensities of over 10 km/mol changed by a median 3% (at most 25%).", "Wavenumbers are unscaled, and are for this one structure at rest, with its periodic images moving in phase. Overtones, Fermi resonances, line widths, temperature, other conformers and sites, and coupling to groups that are held are all left out."], "before_the_step": {"moving_atoms": "HfH₃O₄", "modes_given": "10 of 24", "strongest_left_out_for_their_coupling": ["antisymmetric Hf–O stretch of OH on two Hf", "symmetric Hf–O stretch of OH on two Hf"], "agreement": "rev-vdW-DF2's wavenumbers lie a mean 2.3% below r²SCAN+rVV10's, and it agrees on the order of 2 of 2 pairs of bands 20 to 200 cm⁻¹ apart. PBEsol's wavenumbers lie a mean 0.9% below r²SCAN+rVV10's, and it agrees on the order of 2 of 2 pairs of bands 20 to 200 cm⁻¹ apart.", "positions_Å": "O94 -0.02 5.07 13.48; Hf99 1.98 5.61 13.55; O116 1.07 10.07 14.84; O117 0.41 2.72 14.84; H119 1.59 10.83 15.24; H120 0.93 3.47 15.24; O123 1.69 5.01 15.47; H126 2.48 4.97 16.02"}, "after_the_step": {"moving_atoms": "Hf₃MoH₂O₄F₅", "modes_given": "17 of 45", "strongest_left_out_for_their_coupling": ["antisymmetric Mo–F stretch of F on Hf and Mo", "antisymmetric Hf–O stretch of OH on two Hf", "Hf–O stretch of OH on two Hf", "symmetric Hf–O stretch of OH on two Hf", "Mo–F stretch of F on Hf and Mo"], "agreement": "rev-vdW-DF2's wavenumbers lie a mean 3.3% below r²SCAN+rVV10's, and it agrees on the order of 27 of 27 pairs of bands 20 to 200 cm⁻¹ apart. PBEsol's wavenumbers lie a mean 2.1% below r²SCAN+rVV10's, and it agrees on the order of 27 of 27 pairs of bands 20 to 200 cm⁻¹ apart."}, "difference_spectrum": {"about": "r²SCAN+rVV10's harmonic spectrum of the moving groups alone, after the step less before, for a field along the normal, with Gaussian lines 20 cm⁻¹ wide at half height. These are its largest peaks above 1150 cm⁻¹ that come from the bands given, each as the km/mol of one line of the same height. A band that only shifts makes a loss beside a gain, though one of the two can be too low or too weak to be listed. Gases aren't included. Nor are any groups that were held, whose intensities can change by as much or more, as an adsorbate screens or turns them.", "peaks": [{"per_cm": 3808, "mostly": "O–H stretch of OH on Hf"}, {"per_cm": 3748, "mostly": "O–H stretch of hydrogen-bonded OH on two Hf"}, {"per_cm": 3191, "mostly": "O–H stretch of hydrogen-bonded OH on two Hf"}, {"per_cm": 3113, "mostly": "O–H stretch of hydrogen-bonded OH on two Hf"}], "held_groups": "By PBEsol's forces in fields of ±0.1 V/Å, and with each bond as a local mode, the held bonds' stretches' summed normal intensity goes from 62 to 58 km/mol for 3 O–H."}, "run_times": ["r²SCAN+rVV10 relaxation in VASP, after a rough warm-up in PBEsol, 3 runs (126 to 131 atoms): 1,582 to 7,788 s each on 32 vCPUs (AMD EPYC).", "r²SCAN+rVV10 force constants and dipole derivatives by finite differences in VASP, after a rough warm-up in PBEsol, 8 runs (126 to 131 atoms): 2,692 to 12,500 s each on 32 vCPUs (AMD EPYC, Intel Xeon).", "rev-vdW-DF2 relaxation in VASP, after a rough warm-up in PBEsol, 3 runs (126 to 131 atoms): 1,130 to 11,230 s each on 16 vCPUs (AMD EPYC).", "rev-vdW-DF2 force constants and dipole derivatives by finite differences in VASP, after a rough warm-up in PBEsol, 6 runs (126 to 131 atoms): 1,723 to 14,839 s each on 16 vCPUs (AMD EPYC, Intel Xeon).", "PBEsol relaxation in VASP, after a rough warm-up in PBEsol, 3 runs (126 to 131 atoms): 1,282 to 9,622 s each on 16 vCPUs (AMD EPYC, Intel Xeon).", "PBEsol force constants and dipole derivatives by finite differences in VASP, after a rough warm-up in PBEsol, 6 runs (126 to 131 atoms): 1,353 to 9,524 s each on 16 vCPUs (AMD EPYC, Intel Xeon).", "PBEsol Born charges by perturbation theory in VASP, after a rough warm-up in PBEsol, 2 runs (126 to 131 atoms): 11,724 to 14,161 s each on 16 vCPUs (AMD EPYC, Intel Xeon).", "PBEsol forces in two fields along the normal in VASP, after a rough warm-up in PBEsol, 2 runs (126 to 131 atoms): 681 to 695 s each on 16 vCPUs (AMD EPYC)."]}